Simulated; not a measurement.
{"formula": "Ga2(SeO4)3", "space_group": "R-3", "property": "orbital make-up of the electronic states", "method": {"name": "r²SCAN, with Löwdin's projections of the states", "program": "our DFT code", "known_error": "In our tests on 61 crystals, our DFT code and VASP agreed within 0.05 eV on a centre and 1 point on a share nine times in ten, but another choice of orbitals often changes a share by 10 to 60% of itself, and typically moves a centre by 0.1 eV, or by 0.3 for an early metal's d and 0.7 for a metal's p."}, "notes": ["Our DFT code projects the states on free atoms' orbitals, made orthogonal by Löwdin's method, and our own script averages over energy, so counts and shares are approximate.", "A shell's centre is the mean energy of the middle 80% of its filled states, over all its element's atoms, and its marks are the means around their 10% and 90% points. Its count includes its share of the bonds, so a formally empty shell has one too.", "What a shell has below the lowest energy that is counted, as in the 2s bands of N, O and F, is left out, so its count can be short.", "Energies are from the valence-band top, and states are counted down to −12 eV, or −17 for Ga 4s. A shell may have gaps between its marks, so its centre is a mean and needn't be a level. Weight in a distant band can pull a mark far out, and the centre too.", "The shares of the highest filled and the lowest empty state are means over any states that are degenerate with them. Those within 0.3 eV can differ, since a flatter band nearby can outweigh that state.", "These states are calculated without spin–orbit coupling, which would split Se 4p.", "The remaining notes are on the crystal's structure and ground state.", "The gap in r²SCAN is typically 20 to 30% too narrow, by our tests."], "caution": "Some of these results are doubtful; see the notes after them.", "structure": {"cell": {"a": 8.386, "c": 22.788}, "sites": [["Ga", "6c", 0, 0, 0.1428], ["Ga", "6c", 0, 0, 0.3496], ["Se", "18f", 0.0022, 0.2894, 0.7489], ["O", "18f", 0.0151, 0.8088, 0.1874], ["O", "18f", 0.045, 0.1994, 0.0879], ["O", "18f", 0.0965, 0.221, 0.3985], ["O", "18f", 0.0994, 0.2216, 0.6995]], "relaxed_in": "r²SCAN", "starting_structure": "a calculated one from the Materials Cloud three-dimensional crystals database, as copied in the data set Massive Atomic Diversity"}, "values": {"filled_shells": {"Ga 4s": {"electrons_per_atom": 0.5, "centre_eV": -7.31, "lower_mark_eV": -10.6, "upper_mark_eV": -2.6}, "Ga 4p": {"electrons_per_atom": 0.8, "centre_eV": -5.2, "lower_mark_eV": -9.5, "upper_mark_eV": -1.8}, "Se 4p": {"electrons_per_atom": 1.4, "centre_eV": -5.36, "lower_mark_eV": -6.9, "upper_mark_eV": -2.6}, "O 2p": {"electrons_per_atom": 4.8, "centre_eV": -2.15, "lower_mark_eV": -6.5, "upper_mark_eV": -0.3}}, "shares_within_0.3_eV_of_the_valence_band_top_percent": {"O 2p": 98, "the rest": 2}, "shares_within_0.3_eV_of_the_conduction_band_bottom_percent": {"O 2p": 33, "Ga 4s": 23, "Ga 4p": 2, "the rest": 41}, "shares_of_the_highest_filled_state_percent": {"O 2p": 98, "the rest": 1}, "shares_of_the_lowest_empty_state_percent": {"O 2p": 32, "Ga 4s": 25, "the rest": 42}}, "ground_state": {"method": "r²SCAN", "program": "our DFT code", "energy_above_hull_meV_per_atom": 0, "magnetic_order": "none"}, "notes_on_the_results": {"notes": ["The rest of the states lies in shells that aren't named, such as most elements' outer s, or in no orbital, as between the atoms. At the conduction-band bottom it is so large that the named shells are a poor description."]}, "run_times": {"this_property": ["Our DFT code, r²SCAN single point with density of states (34 atoms, 4×4×4 k-mesh, 8×8×8 k-mesh for the density of states): 46 s on 16 vCPUs (AMD EPYC)."]}}